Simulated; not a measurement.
{"formula": "CaMgSi2O6", "space_group": "C2/c", "property": "relaxed structure and ground state", "method": {"name": "PBEsol", "program": "dft", "in_general": "The crystal is relaxed with density functional theory in a plane-wave PAW code, using PBEsol, a GGA functional, with spin. DFT starts from a learned potential's guess (PET-MAD or PET-OMat) where that lies near the starting structure, and from the starting structure too where the guess goes far. A few collinear magnetic orders are tried wherever a moment survives, and the relaxation keeps the starting symmetry unless such an order lowers it. All this is at 0 K, for perfectly ordered crystals, without zero-point energy, spin–orbit coupling, a Hubbard U or long-range dispersion forces."}, "structure": {"cell": {"a": 9.772, "b": 8.898, "c": 5.266, "beta": 106.07}, "sites": [["Ca", "4e", 0, 0.1991, 0.25], ["Mg", "4e", 0, 0.5912, 0.25], ["Si", "8f", 0.2136, 0.0941, 0.7682], ["O", "8f", 0.1149, 0.4113, 0.1429], ["O", "8f", 0.1377, 0.2517, 0.6769], ["O", "8f", 0.1485, 0.0179, 0.0018]], "relaxed_in": "PBEsol", "starting_structure": "a measured one from the Crystallography Open Database", "before_relaxation": {"space_group": "C2/c", "cell": {"a": 9.74, "b": 8.917, "c": 5.25, "beta": 105.87}, "sites": [["Ca", "4e", 0, 0.1985, 0.25], ["Mg", "4e", 0, 0.5919, 0.25], ["Si", "8f", 0.2138, 0.0932, 0.7706], ["O", "8f", 0.1155, 0.4131, 0.1419], ["O", "8f", 0.1391, 0.2502, 0.6822], ["O", "8f", 0.1493, 0.0174, 0.0046]]}}, "values": {"volume_Å3_per_atom": 11.0, "density_g_per_cm3": 3.27, "formation_energy_eV_per_atom": -3.006, "band_gap_eV": 5.07, "least_direct_gap_eV": 5.07, "magnetic_order": "none"}, "measured": ["Measured at an unlisted temperature: a = 9.740 Å, b = 8.917 Å, c = 5.250 Å and β = 105.87° (Thompson and Downs, American Mineralogist, 2007; COD 1000007). The relaxed volume is 0.3% larger. In the measured cell, the relaxed fractional coordinates put every atom within 0.04 Å of its measured place."], "notes_on_the_results": {"notes": ["Relaxed CaMgSi₂O₆: space group C2/c, 20 atoms in the primitive cell, 11.00 Å³ per atom, 3.27 g/cm³", "Neighbours: Ca has 8 O at 2.33 to 2.73 Å. Mg has 6 O (2 at 2.05, 2 at 2.06 and 2 at 2.12 Å) [MgO₆ octahedron, angles 82 to 94°]. Si has 4 O at 1.60 to 1.69 Å [SiO₄ tetrahedron, angles 103 to 118°]. O1 has 1 Si at 1.61 Å, 2 Mg at 2.06 and 2.12 Å and 1 Ca at 2.34 Å. O2 has 1 Si at 1.60 Å, 1 Mg at 2.05 Å and 1 Ca at 2.33 Å. O3 has 2 Si at 1.68 and 1.69 Å (136° apart) and 2 Ca at 2.55 and 2.73 Å. The shortest Ca–Si distance is 3.09 Å, Mg–Mg 3.09 Å, Si–Si 3.12 Å, Mg–Si 3.22 Å and Ca–Mg 3.23 Å.", "Formation energy: −3.006 eV per atom, from fcc Ca (space group Fm-3m), hcp Mg (space group P6_3/mmc), Si (space group Fd-3m) and O₂ molecules.", "Magnetism: no moments survive from a start with parallel spins.", "Band gap (PBEsol): 5.07 eV, direct, at Γ."]}, "run_times": {"this_calculation": ["PBEsol single point, 2 runs (20 atoms): 20 s (168 k-points) and 23 s (45 k-points, spin-polarised) on 4 vCPUs (Intel Xeon).", "PBEsol relaxation (20 atoms, 45 k-points, 8 steps): 33 s on 4 vCPUs (AMD EPYC).", "PBEsol single point with band energies (20 atoms, 45 k-points, bands at 105 k-points): 4 s on 16 vCPUs (AMD EPYC).", "PBEsol single point with band energies (20 atoms, 45 k-points, bands at 6 k-points): 5 s on 4 vCPUs (AMD EPYC).", "Together these used 6.5 vCPU-minutes."]}}